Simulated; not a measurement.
{"formula": "PBr5", "space_group": "Pbcm", "property": "lattice thermal conductivity", "of": {"temperature_K": 600}, "method": {"name": "the phonons' Boltzmann equation with three-phonon, four-phonon and isotope scattering, and wave-like tunnelling between branches, on forces from r²SCAN+rVV10", "program": "The DFT code, phono3py 4.13 and FourPhonon 1.3, with our own scripts for the force constants", "known_error": "In our tests near 300 K, some in PBEsol, crystals that were too anharmonic for this method or had imaginary modes came out at 0.3 to 4 times the measured value."}, "notes": ["An element's sites are numbered in the order in which the structure lists them.", "Wavevectors q are in the reciprocal axes of the conventional cell.", "The remaining notes are on the crystal's structure and ground state.", "The gap of a halide in r²SCAN+rVV10 is typically 25 to 35% too narrow, by our tests."], "caution": "Some of these results are doubtful; see the notes after them.", "values": {"conductivity_W_per_m_K": null}, "structure": {"cell": {"a": 5.62, "b": 17.193, "c": 8.104}, "sites": [["P", "4d", 0.0317, 0.1365, 0.25], ["Br", "4d", 0.1658, 0.7464, 0.25], ["Br", "4d", 0.2154, 0.5398, 0.25], ["Br", "4d", 0.3914, 0.9076, 0.25], ["Br", "8e", 0.2594, 0.1289, 0.0324]], "relaxed_in": "r²SCAN+rVV10", "starting_structure": "a measured one from the Crystallography Open Database"}, "ground_state": {"method": "r²SCAN+rVV10", "program": "dft", "energy_above_hull_meV_per_atom": 0, "magnetic_order": "none"}, "notes_on_the_results": {"notes": ["The conductivity isn't settled, since at 600 K the calculated widths of its phonons are on average 13.5% of their frequencies, and we trust this perturbation theory only up to 8%. Without four-phonon scattering, whose calculated rates are unsure once they are so high, the mean width would be 8.2%. The fitted force constants give no imaginary phonon.", "Much of the heat would pass by tunnelling between modes, which this method overestimates in a crystal of weakly bound layers, chains or molecules. The solution itself came to 0.24 W/(m K), as a mean over directions. That and the figures below may be far off, and count as no values. In our tests, crystals that were too anharmonic mostly came out at 0.4 to 0.9 times their measured conductivities, but CuI at 4 times. The force constants were fitted to the forces in 58 randomly displaced supercells, with Born charges found by perturbation theory with r²SCAN.", "By direction, the solution came to 0.23 W/(m K) along a, 0.25 along b and 0.23 along c. The lowest isn't settled, since much of it is tunnelling between modes, which this method overestimates across weakly bound layers or chains.", "The heat capacity is 1.24 MJ/(m³ K). In displacements as large as classical thermal motion's, the cubic forces are 28% of the harmonic ones. The strongest bonds set that figure, which says little of a loosely held atom. Over all the modes, most of which carry little heat, the phonons' widths are on average 13.5% of their frequencies, and would be 8.2% without four-phonon scattering. Four-phonon collisions make 27% of the scattering of those that carry the heat.", "Half of the heat is carried by phonons below 20 cm⁻¹, and nine tenths below 100, in a spectrum that reaches 468 and whose widest gap runs from 219 to 442. Half is carried by free paths of over 2.5 nm, in modes that hold 1.2% of the heat capacity. Half is carried by phonons that are faster than 1.0 km/s, and half by those that live longer than 2.1 ps. These medians follow whichever modes still carry the heat, so more scattering can raise them.", "By frequency, in steps of 20 cm⁻¹ from zero, the shares of the heat are 51, 29, 4, 3, 2, 4, 1 and 2%, with 4% above 160. By branch, counted from the lowest at each wavevector, the first 6 carry 19, 22, 16, 7, 8 and 2%, and the other 66 together 27%.", "These are the 8 modes with the largest shares of the heat on this mesh of 231 wavevectors, each with its number of equivalent wavevectors, its frequency, speed and lifetime, and their joint share: branch 3 at q = (1/11, 0, 0), ×2, 11 cm⁻¹, 2.1 km/s, 8.2 ps, 3.3%; branch 2 at q = (0, 0, 1/7), ×2, 8 cm⁻¹, 1.4 km/s, 13 ps, 2.7%; branch 1 at q = (1/11, 0, 1/7), ×4, 9 cm⁻¹, 1.2 km/s, 9.0 ps, 2.4%; branch 3 at q = (1/11, 0, 1/7), ×4, 14 cm⁻¹, 1.9 km/s, 3.6 ps, 2.3%; branch 3 at q = (0, 0, 1/7), ×2, 11 cm⁻¹, 1.7 km/s, 6.4 ps, 2.1%; branch 2 at q = (1/11, 1/3, 1/7), ×8, 12 cm⁻¹, 1.1 km/s, 5.5 ps, 2.0%; branch 2 at q = (1/11, 1/3, 0), ×4, 10 cm⁻¹, 1.1 km/s, 8.8 ps, 1.9%; branch 1 at q = (0, 1/3, 0), ×2, 8 cm⁻¹, 1.2 km/s, 9.8 ps, 1.9%. The modes nearest Γ also stand for the longer waves that the mesh misses, so their shares, and those of the lowest frequencies, depend on the mesh. The four-phonon rates are sampled at random, so the lifetime and share of a mode that is scattered mostly that way can be far off.", "It would be 23% higher without four-phonon scattering, the same with one isotope of each element, and 1% lower by relaxation times, which treat every collision as resisting the flow. Tunnelling between modes gives 65% of it, or 0.15 W/(m K), which is left out of the shares of the heat above. Our own correction for the longest sound waves, which phono3py's mesh samples poorly, gives 5% of the conductivity. In grains of 100 nm, whose walls scatter every phonon, it is 0.23 W/(m K), or 96% as much. That includes 0.15 W/(m K) of tunnelling, which was calculated again with the walls' scattering added to the modes' widths. Of the heat in those grains, tunnelling aside, half is carried below 20 cm⁻¹ and nine tenths below 104, and the lowest three branches carry 54%. Tunnelling isn't calculated again for the mean values without four-phonon scattering and with one isotope of each element, but is held at 0.15 W/(m K).", "By the fitted force constants, the lowest optical mode at Γ is 21 cm⁻¹, moving the atoms mostly along c, with 93% of its kinetic energy on Br (43% on Br4 and 26% on Br2); and the lowest mode of the waves that double the cell, at q = (0, 1/2, 0), is 12 cm⁻¹, moving the atoms mostly along c, with 93% of its kinetic energy on Br (38% on Br4 and 20% on Br2). Under 40 cm⁻¹ the fit can be off by tens of cm⁻¹, and can hide a weak instability. A mode can be low because its atoms are heavy, so these shares needn't show which atom is held most loosely.", "At 600 K its phonons are strongly damped. Heat then also shifts their frequencies, which is left out, and can change the value by a third or more.", "In its harmonic spectrum, by frozen waves, a mode at Γ or on the zone's boundary is too soft, beside the calculation's noise, to be sure of its frequency or that it's real.", "The remaining notes are on the crystal's structure and ground state.", "Learned potentials relaxed some other structures of this formula and put them higher, and DFT didn't calculate them, so one may still be lower."]}, "run_times": {"this_property": ["Drawing of randomly displaced supercells: 2 s on 4 vCPUs (AMD EPYC).", "r²SCAN+rVV10 single point, 62 runs: from 8 s (96 atoms, 1 k-point) to 28 s (120 atoms, 3 k-points) on 16 vCPUs (AMD EPYC), summing to 14 min.", "r²SCAN DFPT permittivity and Born charges with their ground state (24 atoms, 24 k-points, further k-points of its own for the field's response): 39 s on 16 vCPUs (AMD EPYC).", "phono3py and FourPhonon, phonon Boltzmann transport with three-phonon scattering and randomly sampled four-phonon processes, after a fit of force constants to given forces (24 atoms, 231 three-phonon q-points): 6.1 min on 16 vCPUs (AMD EPYC).", "Together these used 5.6 vCPU-hours."]}}